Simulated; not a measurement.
{"property": "capture of carriers at a defect's level", "host": "α-Al₂O₃", "formula": "Al2O3", "space_group": "R-3c", "defect": "C on a site of O next to Zr on a site of Al", "symbol": "C_O–Zr_Al", "level": "(+3/+2)", "method": "Every value is calculated by DFT, and not measured, in our plane-wave PAW DFT code. Each is under its method's name: the screened hybrid HSE06; DD-r²SCAN, which is r²SCAN with a share of 1/ε∞ = 0.322 of unscreened exact exchange; the middle-range hybrid HISS; or plain r²SCAN, whose gap is too narrow. The cell has 190 sites, on r²SCAN's lattice, with one mean-value k-point and smooth cutoffs centred on 510 eV (HSE06 and HISS) and 540 eV (DD-r²SCAN and r²SCAN). Each charge's start came from a search of many sites, shapes and spins in r²SCAN and HSE06, on an earlier build. HSE06 relaxed those starts. To find two states that a downhill path joins, one charge's structure is then given the other charge and relaxed. Each method relaxed both states at those spins, and followed each along the line through the minima, with closed shells kept unpolarised. Lower electronic states were searched for at both minima's structures, and not at the other points. The points take a looser SCF tolerance than the default, which moved a test's energy by under 0.2 meV. Where the carrier leaves its orbital on the defect, the difference of the two curves is extended as a straight line. Levels have Kumagai and Oba's correction (Phys. Rev. B 89, 195205), and count from that method's own band edges. The ions beyond the cell are added, as a second vibration that a point charge displaces, to the relaxation energies, Huang–Rhys factors, light, barriers and cross-sections. Cross-sections follow Alkauskas, Yan and Van de Walle (Phys. Rev. B 90, 075202), on each method's anharmonic curves. All take HSE06's electron–phonon coupling with the bands within 26 meV of the edge, uncorrected for the cell's charge, and a point charge's Sommerfeld factor at HSE06's harmonic mean mass. That analysis is by our own code. There is no spin–orbit coupling, dispersion term, vibrational entropy or narrowing of the gap by vibrations.", "lab_check": {"result": "This kind missed most of the marks that were set before it was compared with measurements. Only its levels passed. The figures are HSE06's, mostly for Si, Ge and GaN, and no gate oxide or silicon nitride was checked.", "levels": "Passed in HSE06 and DD-r²SCAN, and missed in the other two. 55 of 57 were found, and missed by 0.13 eV on average (10% of the gap), and by up to 0.67. DD-r²SCAN's missed by 0.13, HISS's by 0.18 and r²SCAN's by 0.28. Differences within a host missed by 0.14 eV, which is 90% of their mean size, though those over 0.2 eV had the right sign in 93% of pairs. The only three in oxides (Ga₂O₃ and ZnO) were all about 0.4 eV too shallow (34 to 71% of their depth). HSE06's gaps of GaN and AlN are 8% too narrow, and the other hybrids' 5 to 16% too wide. Oxides' gaps may be further off.", "relaxation_energies": "Missed. 20 were too large by 0.17 eV on average (53% of the measured mean), as an offset and not a factor, and the other hybrids' were larger still. In GaN about 0.07 eV of that comes from how the measured ones are defined. Changes within a host were good to 28%, and those over 0.1 eV had the right sign in 96% of pairs. Ten phonon energies were 37% too low, largely as they leave out the ions beyond the cell.", "light": "Missed. All 16 energies were too low, by 0.45 eV on average (17%; DD-r²SCAN's missed by 12% and HISS's by 11%) and by up to 1.3 in ZnO, though changes over 0.2 eV within a host all had the right sign. Ten widths in GaN were within 11% on average, but their order was unreliable.", "cross_sections": "Missed badly. 30 of 44 got a value. The 16 that release under three times their relaxation energy were off by a median factor of 10, and by up to 10⁵. The other 14 were off by a median factor of about 6,000, and by up to 10¹⁰ or more, nearly all too low, as were all 7 at attractive centres.", "barriers": "Missed. The cross-sections' own had a value for only 11, which missed by 0.02 eV on average, or as much as their size. Of the 16 classical barriers on the curves, 8 were under 0.1 eV, and the rest were 0.12 to 2.3 eV. So a high barrier or a small cross-section here doesn't show that the real capture is slow."}, "known_error": "A random sample, of 69 levels of 25 defects, was repeated in HSE06 in a cell about twice as large, at one k-point. In gaps over 2 eV the levels moved by 0.3% of the gap on average, the relaxation energies by 1.5% of their mean and the barriers by 5% of theirs. In narrower gaps those were 1.3%, 7% and 27%, the last mostly in a few cases. Cross-sections typically moved under twofold, but at worst by over 10⁵ (in Ge). By the later, fuller set of those repeats, about one in nine distances between the minima, and one in seven Huang–Rhys factors, moved by 10% or more. Searching 26 crossings in all coordinates changed their barriers by about 20% of their mean, and lowered 5 by over 0.1 eV. In a small cell, VASP's HSE06 repeated 172 sums of the two relaxation energies to 0.3% of their mean in the wider gaps, and to 0.5% in the narrower. In one more it ended in another electronic state, and was 55% higher. A barrier that rests on an extended curve is rough. Searching 61 defects again, with three times the random moves, found a lower state at 7 of their 183 stable charges (4%).", "definitions": "Q is the mass-weighted distance along the straight line from the higher charge's minimum (x = 0) to the lower's (x = 1). A charge's relaxation energy is its energy at the other's structure above its own minimum. Its phonon energy is from the cell's curvature along Q about that minimum, and its Huang–Rhys factor counts the phonons in its relaxation. A barrier on the curves is the least classical energy at which the two states meet, with the carrier at its band's edge. Tunnelling or a crossing off the line can make a real activation energy far lower, and a repulsive centre's field adds to it. Marcus's is (released − λ)²/4λ, for the mean relaxation energy λ, where the two are within twofold. A capture is inverted if it releases more than the final charge's relaxation energy. Light's energies are vertical ones, between the level and that band's edge. They're given where they lie in the gap and both charges keep the carrier on the defect, and don't show that it glows. A width is at half height, for a Gaussian. It takes one vibration along the line for all those in the cell, and so is narrower than they would give wherever soft and stiff ones both take part. A cross-section is for direct capture by many phonons alone, into one final structure, and is the coefficient over √(3kT/m), with the density-of-states mass. It leaves out capture through excited or hydrogen-like states, other vibrations, Auger capture and light, so a real one can be far larger. The carrier is taken to be in its band, though many oxides trap holes by themselves. A host's atom between the sites, with an empty site beside it, has sometimes just swung aside by about 1 Å, with its bonds whole. A small v is a vacancy.", "notes_with_values_in_HSE06_unless_they_name_another_method": ["Some of these results are doubtful; see the notes after them."], "band_gap_eV": {"HSE06": 8.11, "DD-r²SCAN": 10.15, "HISS": 9.45, "r²SCAN": 7.15}, "level_above_valence_band_eV": {"HSE06": 3.63, "DD-r²SCAN": 4.6, "HISS": 4.26, "r²SCAN": 2.77}, "distance_between_the_minima_u½Å": {"HSE06": 1.99, "DD-r²SCAN": 2.13, "HISS": 2.13, "r²SCAN": 1.92}, "longest_move_of_an_atom_Å": {"HSE06": 0.15, "DD-r²SCAN": 0.15, "HISS": 0.15, "r²SCAN": 0.15}, "part_of_each_relaxation_energy_from_ions_beyond_the_cell_eV": 0.39, "states": [{"charge": 3, "net_spin_μB": 0, "structure_in_HSE06": "One C lies between the sites, with 2 O at 1.49 Å, 2 Al at 1.97 to 2.00 Å and 1 Zr at 2.39 Å. One Zr lies 0.33 Å from a 6-fold site of Al, with 5 O at 1.97 to 2.27 Å and 1 C at 2.39 Å. A 4-fold site of O is empty, 1.32 Å from the C and 1.54 Å from the Zr. Those two atoms are 2.39 Å apart. Of the host's other atoms, these have drawn apart: O–Al from 1.97 to 2.64 Å.", "relaxation_energy_eV": {"HSE06": 1.31, "DD-r²SCAN": 1.39, "HISS": 1.41, "r²SCAN": 1.27}, "phonon_energy_meV": {"HSE06": 44, "DD-r²SCAN": 43, "HISS": 43, "r²SCAN": 45}, "Huang_Rhys_factor": {"HSE06": 24.0, "DD-r²SCAN": 27.0, "HISS": 27.0, "r²SCAN": 23.0}}, {"charge": 2, "net_spin_μB": 1, "structure_in_HSE06": "One C lies between the sites, with 2 O at 1.49 to 1.50 Å, 2 Al at 1.95 to 1.98 Å and 1 Zr at 2.33 Å. One Zr lies 0.45 Å from a 6-fold site of Al, with 5 O at 2.03 to 2.40 Å and 1 C at 2.33 Å. A 4-fold site of O is empty, 1.40 Å from the C and 1.41 Å from the Zr. Those two atoms are 2.33 Å apart. Of the host's other atoms, these have drawn apart: O–Al from 1.97 to 2.62 Å.", "relaxation_energy_eV": {"HSE06": 1.26, "DD-r²SCAN": 1.32, "HISS": 1.32, "r²SCAN": 1.24}, "phonon_energy_meV": {"HSE06": 44, "DD-r²SCAN": 43, "HISS": 43, "r²SCAN": 45}, "Huang_Rhys_factor": {"HSE06": 23.0, "DD-r²SCAN": 25.0, "HISS": 25.0, "r²SCAN": 23.0}}], "electron_capture": {"reaction": "C_O–Zr_Al(+3) + e⁻ → C_O–Zr_Al(+2)", "centre": "attractive", "energy_released_eV": {"HSE06": 4.49, "DD-r²SCAN": 5.55, "HISS": 5.19, "r²SCAN": 4.38}, "barrier_rests_on_an_extended_curve_in": "HSE06, DD-r²SCAN, HISS and r²SCAN", "barrier_on_the_curves_eV": {"HSE06": "over 2.5", "DD-r²SCAN": "over 2.5", "HISS": "over 2.5", "r²SCAN": "over 2.5"}, "Marcus's_barrier_eV": {"HSE06": 2.0, "DD-r²SCAN": "over 2.5", "HISS": "over 2.5", "r²SCAN": 1.95}, "emitted_light_eV": {"HSE06": 3.23, "DD-r²SCAN": 4.22, "HISS": 3.86, "r²SCAN": 3.14}, "its_width_at_0_K_eV": {"HSE06": 0.65, "DD-r²SCAN": 0.65, "HISS": 0.65, "r²SCAN": 0.66}, "absorbed_light_that_frees_the_carrier_eV": {"HSE06": 5.79, "DD-r²SCAN": 6.94, "HISS": 6.59, "r²SCAN": 5.65}, "doubts_on_the_cross_section": "In HSE06 the capture releases over three times its relaxation energy, where one vibration gives far too little, and other routes usually take over. An attractive centre often captures much faster through its hydrogen-like states.", "direct_multiphonon_cross_section_at_300_K_cm²": {"HSE06": "under 1e-24", "DD-r²SCAN": "under 1e-24", "HISS": "under 1e-24", "r²SCAN": "under 1e-24"}, "in_HSE06": {"coupling_eV_per_u½Å": 0.073, "coupling_taken_at": "C_O–Zr_Al(+2)", "Sommerfeld_factor_at_300_K": 30.0}}, "hole_capture": {"reaction": "C_O–Zr_Al(+2) + h⁺ → C_O–Zr_Al(+3)", "centre": "repulsive", "energy_released_eV": {"HSE06": 3.63, "DD-r²SCAN": 4.6, "HISS": 4.26, "r²SCAN": 2.77}, "Marcus's_barrier_eV": {"HSE06": 1.07, "DD-r²SCAN": 1.94, "HISS": 1.54, "r²SCAN": 0.46}, "emitted_light_eV": {"HSE06": 2.32, "DD-r²SCAN": 3.21, "HISS": 2.85, "r²SCAN": 1.51}, "its_width_at_0_K_eV": {"HSE06": 0.67, "DD-r²SCAN": 0.69, "HISS": 0.69, "r²SCAN": 0.67}, "absorbed_light_that_frees_the_carrier_eV": {"HSE06": 4.88, "DD-r²SCAN": 5.93, "HISS": 5.58, "r²SCAN": 4.01}, "doubts_on_the_cross_section": "A point charge overstates the repulsion of so heavy or weakly screened a carrier.", "direct_multiphonon_cross_section_at_300_K_cm²": {"HSE06": "under 1e-24", "DD-r²SCAN": "under 1e-24", "HISS": "under 1e-24", "r²SCAN": "under 1e-24"}, "in_HSE06": {"coupling_eV_per_u½Å": 0.0089, "coupling_taken_at": "C_O–Zr_Al(+3)", "Sommerfeld_factor_at_300_K": 5.9e-06}}, "agreement_between_methods": {"the_level_lies": {"in the gap's lower half": "HSE06, DD-r²SCAN, HISS and r²SCAN"}, "the_lower_barrier_on_the_curves_is": {"the hole's": "HSE06, DD-r²SCAN, HISS and r²SCAN"}, "the_electron's_capture_is": {"inverted": "HSE06, DD-r²SCAN, HISS and r²SCAN"}, "the_hole's_capture_is": {"inverted": "HSE06, DD-r²SCAN, HISS and r²SCAN"}, "range_of_λ_among_the_hybrids_as_percent_of_its_mean": 6}, "atoms_in_HSE06": {"orbital_that_takes_the_carrier": "By Löwdin's projections at x = 0.5 and one k-point, which can make like atoms differ, it has 51% on Zr1 (mostly d) and 18% on Al3 (mostly p), and 1% on the half of the atoms that is furthest from the defect.", "bonds_and_near_distances_that_change_most_Å_from_+3_to_+2": ["Zr1–Al3 3.24 → 3.00", "O7–Zr1 2.272 → 2.405", "O8–Al5 2.150 → 2.033", "Al1–O2 2.293 → 2.380", "Al3–O10 1.782 → 1.862", "Al4–O2 1.925 → 1.861", "Al6–O9 1.913 → 1.853"], "columns": "atom | place at x = 0, in Å from the defect's middle | move to x = 1, in Å | moments at x = 0 and 1, in μB | Bader charges likewise", "nearest_atoms": ["C1 | -0.88 -0.78 0.11 | 0.01 -0.10 0.04 | 0.00 0.04 | -0.47 -0.49", "O1 | -2.35 -0.87 0.29 | -0.02 -0.05 -0.03 | 0.00 0.00 | -1.39 -1.39", "O2 | -0.28 -2.13 0.32 | -0.01 -0.11 -0.02 | 0.00 0.03 | -1.38 -1.39", "Al1 | -0.98 -0.84 2.08 | 0.02 0.01 0.01 | 0.00 0.02 | 2.55 2.55", "O3 | 2.33 -1.00 0.31 | -0.01 -0.01 0.03 | 0.00 0.01 | -1.56 -1.60", "Al2 | -1.02 -0.88 -1.88 | -0.02 -0.02 0.06 | 0.00 0.01 | 2.54 2.54", "O4 | 2.16 2.02 0.28 | -0.03 0.02 0.03 | 0.00 0.01 | -1.58 -1.61", "O5 | 0.61 1.76 -1.90 | -0.01 0.01 -0.01 | 0.00 0.01 | -1.61 -1.63", "Al3 | -1.11 2.05 1.28 | 0.08 -0.06 -0.11 | 0.00 0.21 | 2.56 2.38", "O7 | 2.83 0.47 -1.89 | 0.00 0.01 -0.02 | 0.00 0.01 | -1.63 -1.66", "O8 | 0.46 1.78 2.33 | 0.02 0.06 0.09 | 0.00 0.04 | -1.72 -1.73", "O9 | -0.08 3.16 0.26 | 0.02 0.12 0.02 | 0.00 0.05 | -1.71 -1.73", "Al4 | -1.00 -3.66 -0.61 | 0.00 -0.04 -0.01 | 0.00 0.00 | 2.59 2.59", "O10 | -1.77 3.17 2.50 | 0.04 -0.02 -0.05 | 0.00 0.00 | -1.73 -1.73", "Al5 | -1.03 1.87 3.88 | 0.03 0.01 -0.06 | 0.00 0.00 | 2.59 2.59", "Al6 | -1.00 4.61 -0.59 | 0.01 0.02 0.01 | 0.00 0.00 | 2.59 2.59"]}, "curves_in_HSE06": {"columns": "x | Q in u½Å | the cell's energy in eV above its own minimum, of C_O–Zr_Al(+3) | of C_O–Zr_Al(+2). Brackets mark a point that the curve leaves out, as one charge's electrons are changing their state there or before it, and a dash one that wasn't obtained.", "points": ["-1.67 | -3.33 | 2.603 | (5.713)", "-1.23 | -2.45 | 1.402 | 4.033", "-0.81 | -1.61 | 0.602 | 2.698", "-0.39 | -0.78 | 0.141 | 1.636", "0.00 | 0.00 | 0.000 | 0.864", "0.25 | 0.50 | 0.057 | 0.493", "0.50 | 1.00 | 0.229 | 0.222", "0.75 | 1.49 | 0.514 | 0.056", "1.00 | 1.99 | 0.911 | 0.000", "1.40 | 2.78 | 1.767 | 0.146", "1.80 | 3.59 | 2.921 | 0.607", "2.21 | 4.40 | 4.358 | 1.406", "2.63 | 5.24 | 6.127 | 2.606"]}, "host_crystal": {"primitive_cell_Å": ["-4.7596 0.0000 0.0000", "2.3798 -4.1219 0.0000", "-2.3798 1.3740 4.3321"], "supercell_matrix": [[-2, -3, -1], [0, 2, -1], [3, 0, -1]], "nearest_image_Å": 12.7, "means_over_directions_in_r²SCAN": {"optical_permittivity": 3.1, "static_permittivity": 10.1, "mean_longitudinal_optical_phonon_meV": 108}, "masses_of_one_band_and_valley_in_HSE06": {"electron": {"density_of_states": 0.38, "harmonic_mean": 0.38}, "hole": {"density_of_states": 2.1, "harmonic_mean": 0.9}}}, "notes_on_the_results": {"notes_with_values_in_HSE06_unless_they_name_another_method": ["In C_O–Zr_Al(+3), C has left its site.", "The search for starts, in HSE06 or r²SCAN, met a state well under its own lowest C_O–Zr_Al(+3), at this charge or another, in which the host had rearranged further or another defect had formed. That state wasn't taken as a start.", "This C_O–Zr_Al(+2) lies 1.17 eV above the lowest that was found at that charge, and so is metastable. The level between the two charges' lowest states is at 2.46 eV from the valence band's edge.", "In C_O–Zr_Al(+2), C has left its site.", "The search for starts, in HSE06 or r²SCAN, met a state well under its own lowest C_O–Zr_Al(+2), at this charge or another, in which the host had rearranged further or another defect had formed. That state wasn't taken as a start.", "In the search for starts this pair at +3 lay above its separated parts at every Fermi level, so there it isn't bound, and would last only while they can't move."]}, "run_times": ["HSE06 relaxation and search for lower electronic states in our DFT code, 4 runs (190 atoms): 20 to 30 s each on one H100.", "HSE06 in our DFT code: both charges' relaxations, the points of both curves, and the searches for lower electronic states (190 atoms): 218 s on one H100.", "HSE06 relaxation of the perfect supercell, and band edges in the primitive cell, in our DFT code (190 atoms): 22 s on one H200.", "HSE06 electron–phonon couplings with the band edges in our DFT code (190 atoms): 109 s on one H100.", "DD-r²SCAN in our DFT code: both charges' relaxations, the points of both curves, and the searches for lower electronic states (190 atoms): 214 s on one H100.", "DD-r²SCAN relaxation of the perfect supercell, and band edges in the primitive cell, in our DFT code (190 atoms): 14 s on one H200.", "HISS in our DFT code: both charges' relaxations, the points of both curves, and the searches for lower electronic states (190 atoms): 274 s on one H100.", "HISS relaxation of the perfect supercell, and band edges in the primitive cell, in our DFT code (190 atoms): 28 s on one H200.", "r²SCAN in our DFT code: both charges' relaxations, the points of both curves, and the searches for lower electronic states (190 atoms): 958 s on 32 vCPUs (Intel Xeon Platinum 8488C).", "r²SCAN relaxation of the perfect supercell, and band edges in the primitive cell, in our DFT code (190 atoms): 12 s on 32 vCPUs (AMD EPYC)."]}